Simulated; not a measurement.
{"formula": "HfPd6Sn", "space_group": "P4/mmm", "property": "Mössbauer parameters", "of": {"nucleus": "119Sn"}, "method": {"name": "r²SCAN", "program": "dft", "known_error": "In our tests its isomer shifts missed 27 measured ones by 0.12 mm/s on average, and its splittings were typically a quarter off, and too large for tin(II)."}, "notes": ["The parameters are for atoms at rest. Velocities are for the γ ray of 23.87 keV. The splitting has the sign of eQVzz, for the excited level's tabulated quadrupole moment Q of −132 mb (Stone, IAEA, INDC(NDS)-0833, 2021).", "The isomer shift is against CaSnO₃ or SnO₂, from the density at the nucleus by a straight line that is fitted to the measured shifts of 27 sites. How well it ranks similar crystals hasn't been tested.", "Spin–orbit coupling is left out, which can move the gradients at and beside Hf and Sn. In our tests it moved some heavy elements' by next to nothing, and Bi's in Bi₂Se₃ by over half."], "values": {"sites": {"Sn": {"isomer_shift_mm_per_s": 1.73, "quadrupole_splitting_mm_per_s": -0.11, "Vzz_1e21_V_per_m2": 1.28, "asymmetry": 0, "Vzz_axis": "along c"}}}, "structure": {"cell": {"a": 3.994, "c": 7.978}, "sites": [["Hf", "1a", 0, 0, 0], ["Pd", "1c", 0.5, 0.5, 0], ["Pd", "1d", 0.5, 0.5, 0.5], ["Pd", "4i", 0, 0.5, 0.2455], ["Sn", "1b", 0, 0, 0.5]], "relaxed_in": "r²SCAN", "starting_structure": "a calculated one, made by putting other elements into a structure from the Materials Project or the Crystallography Open Database and relaxing it with the learned potential PET-OMat"}, "ground_state": {"method": "r²SCAN", "program": "dft", "energy_above_hull_meV_per_atom": 0, "magnetic_order": "none"}, "notes_on_the_results": {"notes": ["At Sn, a coarser mesh of k-points changes the quadrupole splitting by 0.01 mm/s.", "By Löwdin's projections, Sn's valence shell holds 1.44 s and 2.54 p electrons, of which the p orbital along the axis of Vzz holds 0.86 electrons, and the two across it 0.84 each on average. These counts move charge from anions to cations, so they compare only between sites with like neighbours, and to about 0.03 electron. In our tests an imbalance of under 0.2 electron followed the gradient poorly. In a few test crystals an s electron was worth about +3.6 mm/s of shift, and a p electron −0.4."]}, "run_times": {"this_property": ["r²SCAN single point with electric field gradients (8 atoms, 3,150 k-points): 20 s on 16 vCPUs (AMD EPYC).", "r²SCAN single point with electric field gradients (8 atoms, 1,440 k-points): 37 s on 4 vCPUs (AMD EPYC).", "r²SCAN single point (8 atoms, 648 k-points): 26 s on 4 vCPUs (AMD EPYC).", "Together these used 9.5 vCPU-minutes."]}}